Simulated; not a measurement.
{"formula": "Na3H5Se4O16", "space_group": "P-1", "property": "band gap under pressure", "method": {"name": "r²SCAN, from cells of slightly less and more volume with the shape and atoms relaxed, at 0 K", "program": "dft", "known_error": "In our tests of r²SCAN on nine mostly stiff crystals without moments, the gap's dE/d ln V was on average 1.0 eV from the measured one and its dE/dP 7 meV per GPa, though a soft crystal's error per GPa can be many times that."}, "notes": ["The remaining notes are on the crystal's structure and ground state.", "The gap in r²SCAN is typically 20 to 30% too narrow, by our tests."], "caution": "Some of these results are doubtful; see the notes after them.", "values": {"gap_slope_with_pressure_meV_per_GPa": 32.9, "gap_slope_with_log_volume_eV": -0.77, "least_direct_gap_slope_with_log_volume_eV": -0.86, "hydrostatic_bulk_modulus_GPa": 23.5}, "structure": {"cell": {"a": 5.839, "b": 7.257, "c": 8.929, "alpha": 105.02, "beta": 91.78, "gamma": 105.64}, "sites": [["Na", "1a", 0, 0, 0], ["Na", "2i", 0.1947, 0.3717, 0.4194], ["H", "1d", 0.5, 0, 0], ["H", "2i", 0.1469, 0.3878, 0.884], ["H", "2i", 0.4075, 0.1245, 0.6387], ["Se", "2i", 0.2073, 0.8581, 0.3418], ["Se", "2i", 0.3318, 0.6735, 0.8251], ["O", "2i", 0.0298, 0.8309, 0.188], ["O", "2i", 0.108, 0.7593, 0.8018], ["O", "2i", 0.1187, 0.6772, 0.4208], ["O", "2i", 0.2583, 0.0791, 0.4644], ["O", "2i", 0.2614, 0.5206, 0.9439], ["O", "2i", 0.4231, 0.5595, 0.6686], ["O", "2i", 0.4388, 0.1431, 0.0674], ["O", "2i", 0.4745, 0.8473, 0.2687]], "relaxed_in": "r²SCAN", "starting_structure": "a measured one from the Crystallography Open Database"}, "ground_state": {"method": "r²SCAN", "program": "dft", "energy_above_hull_meV_per_atom": 1, "band_gap_eV": 4.55, "magnetic_order": "none"}, "notes_on_the_results": {"notes": ["With 2% less and more volume (steps of 0.02 in ln V), and the shape and atoms relaxed, the pressure changes by +0.50 and −0.44 GPa, which is a bulk modulus of 23.5 GPa. Each 1% of volume changes a by 0.42%, b by 0.20% and c by 0.42%, and the angles too.", "The r²SCAN gap changes by +15 meV when squeezed and by −16 meV when stretched, so dE/d ln V is −0.77 eV and dE/dP is 32.9 meV per GPa.", "The least direct gap changes by +16 meV when squeezed and by −18 meV when stretched, so its dE/d ln V is −0.86 eV and its dE/dP is 36.5 meV per GPa.", "A slope of under 1 eV in the volume is within the method's error, so even its sign is unsure."]}, "run_times": {"this_property": ["r²SCAN relaxation in a fixed cell, 9 runs (28 atoms, 120 k-points): from 23 s (2 steps) to 61 s (7 steps) on 16 vCPUs (AMD EPYC), summing to 6.5 min.", "r²SCAN single point with band energies, 3 runs (28 atoms, 36 k-points): from 15 s to 16 s (both of those: bands at 77 k-points) on 16 vCPUs (AMD EPYC), summing to 46 s.", "Together these used 1.9 vCPU-hours."]}}